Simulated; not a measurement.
{"material": "MnPdGe on GaN(0001)", "family": "contacts to nitride semiconductors", "design": {"semiconductor": "GaN", "face": "(0001)", "contact": "MnPdGe"}, "method": "Our DFT code. The contact is strained by up to 7% to fit the semiconductor's face, in up to eight orientations. For each, the learned potential PET-MAD searches where the two crystals end and how their outer atoms lie. Cells are ranked by its interface energy plus its energy for straining 1 nm of the contact. The lowest four, of those within 0.4 J/m² of the lowest, are relaxed in r²SCAN with PAW at 480 eV. Each alternates semiconductor and contact, with no vacuum and two interfaces, which are searched separately. Unless the face is polar, its barrier is the mean of the two. The electrostatic potential in the semiconductor's middle places the bulk's HSE06 band edges against r²SCAN's Fermi level, and the result is the mean over the cells. A cell's k-mesh is shifted to leave out the zone's centre and its other high-symmetry points, so that r²SCAN's narrow gap holds the Fermi level back less. VASP supplied the edges' small steps from the k-mesh to the true extrema, and the valence edge's rise by spin–orbit coupling.", "check_against_measurements": {"summary": "This method failed its comparison with measurements on such contacts. Against published electron barriers of 13 contacts on GaN and AlN, it was 1.16 eV off (root mean square), though studies of n-type and p-type layers differ by more than that among themselves. Within one study, the difference between two contacts was 1.00 eV off, which is worse than the 0.42 eV of predicting none. AlGaN₂, BN, most compounds and interface energies are unchecked. That comparison came before the search was made to favour stoichiometric faces, and a rerun of most of its cases was still worse than predicting none. The calculated gaps of GaN and AlN are 3.15 and 5.61 eV, against a measured 3.43 (Liu et al., MRS Proceedings) and 6.02 (Physical Review B 82, 075208, 2010). So these values are this method's, and aren't known to be a real contact's.", "properties": {}}, "no_result": "2 of its 2 cells gave no result, as their electrons didn't reach self-consistency, their distances or energies were impossible, or their runs were lost.", "run_times": ["structure search with the learned potential PET-MAD, 2 runs (110 to 205 atoms): 717 to 1,472 s each on 16 vCPUs (AMD EPYC)."]}